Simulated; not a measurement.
{"formula": "PbSnF6", "space_group": "R-3", "property": "effective masses", "method": {"name": "r²SCAN without spin–orbit coupling or phonons, as the bare bands' conductivity masses, averaged over each edge's carriers at 300 K", "program": "The DFT code and BoltzTraP2 26.3.1", "known_error": "Without spin–orbit coupling, masses in compounds of Tl, Pb, Bi, Po or At can be far off, and in our tests on two lead chalcogenides were about four times the measured ones or more."}, "notes": ["A carrier's mass is the harmonic mean over directions.", "The distance to the next band is the least at one k-point, among the states within 0.1 eV of the edge.", "Spin–orbit coupling on its heavy atoms can change the masses markedly.", "Coordinates of k are in the reciprocal axes of the conventional cell.", "The remaining notes are on the crystal's structure and ground state.", "Without spin–orbit coupling, the gap in r²SCAN of a halide of Tl or Pb is typically about 10% too narrow.", "With spin–orbit coupling a gap in r²SCAN is usually too narrow, so it needn't be nearer the real one than the gap without."], "caution": "The crystal's structure or ground state is in some doubt; see the notes after the results.", "structure": {"cell": {"a": 5.508, "c": 15.808}, "sites": [["Pb", "3a", 0, 0, 0], ["Sn", "3b", 0, 0, 0.5], ["F", "18f", 0.0435, 0.3753, 0.2399]], "relaxed_in": "r²SCAN", "starting_structure": "a calculated one, made by putting other elements into a structure from the Materials Project or the Crystallography Open Database and relaxing it with the learned potential PET-OMat"}, "values": {"electron_mass_mₑ": 0.71, "electron_masses_by_direction_mₑ": {"in the ab plane": 0.75, "along c": 0.64}, "electron_density_of_states_mass_mₑ": 0.7, "effective_density_of_conduction_states_at_300_K_per_cm3": 1.5e+19, "conduction_bottom_at": "zone-boundary point k = (0, 0, 1.5)", "distance_to_the_next_conduction_band_eV": 2.46, "hole_mass_mₑ": 2.6, "hole_masses_by_direction_mₑ": {"in the ab plane": 3.4, "along c": 1.8}, "hole_density_of_states_mass_mₑ": 7.1, "effective_density_of_valence_states_at_300_K_per_cm3": 4.7e+20, "valence_top_at": "zone-boundary point k = (0, 0.5, 1)", "distance_to_the_next_valence_band_eV": 1.41}, "ground_state": {"method": "r²SCAN", "program": "dft", "energy_above_hull_meV_per_atom": 16, "magnetic_order": "none"}, "notes_on_the_results": {"notes": ["The remaining notes are on the crystal's structure and ground state.", "The crystal lies 16 meV per atom above another structure of this formula, one from our own calculations in space group P-1."]}, "run_times": {"this_property": ["r²SCAN single point with band energies (8 atoms, 4×4×4 k-mesh, bands at 74 k-points): 13 s on 4 vCPUs (Intel Xeon).", "r²SCAN single point with band energies, 4 runs (8 atoms, 4×4×4 k-mesh): from 4 s (bands at 260 k-points) to 6 s (bands at 320 k-points) on 16 vCPUs (AMD EPYC), summing to 21 s.", "BoltzTraP2, band interpolation and Boltzmann transport (8 atoms, 2 bands, 594 irreducible k-points): 6 s on 4 vCPUs (Intel Xeon).", "Together these used 6.9 vCPU-minutes."]}}